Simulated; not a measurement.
{"material": "amorphous SiO₂/largely crystalline HfO₂ with an oxide layer of 75% Mg and 25% Y", "family": "dipole layers between amorphous silica and largely crystalline hafnia", "design": {"dopant": "Mg", "codopant": "Y", "share": 25}, "added_cations_1e14_per_cm2": {"Mg": 5.44, "Y": 1.81}, "method": "Learned potentials made this structure. NEP89 quenched the two films, and PET-MAD relaxed them, and then, with every mass set to 25 u, melted the middle of the stack at 5000 K, held it at 3200 K for 4.5 ps, cooled it to 1400 K in 9 ps and then to 100 K, and relaxed it. r²SCAN at 500 eV (PAW, Γ point, dipole correction) then relaxed it for up to 12 steps, towards 0.12 eV/Å. Atoms tagged 0 stayed where the potentials put them, and those tagged 2 moved as one body. The undoped stacks' and crystalline oxides' values were calculated beforehand in the DFT code, with the same PAW files. A threshold shift is the vacuum step of a blank, which is the same stack with a layer of HfO₂, less this stack's.", "check_against_measurements": "This method missed its check: for six elements, differences between mean shifts were 0.32 V off, where 0.25 was allowed and predicting no change gives 0.44. That supports a large change's direction, and not its size. The other quantities are unchecked. Measured with Y alone, in other stacks: −0.14 V for 0.1 nm of its oxide, and −0.22 V for 0.7 nm (Zheng et al., IEEE Transactions on Electron Devices, 2022).", "limits": "There is no silicon channel, gate metal or fixed charge, and the layer was put at the interface by hand. The potentials have no explicit long-range electrostatics. PET-MAD's energies favour large dipoles more than r²SCAN's do, so it probably exaggerates differences between layers. The slab's free faces can set its gap. The melt's height is fixed by an assumed volume for each oxide, which the added thickness mostly repeats.", "note": "This is one small glass. Its step scatters from glass to glass by 0.6 to 1.2 V, depending on the layer, so only the mean of many is a prediction. A state's shares are as the DFT code divides it among the atoms, and another division would give other shares.", "zero_of_the_shifts": "The blank only adds HfO₂ to HfO₂, which should shift nothing, yet its vacuum step lies 0.26 ± 0.05 V from that of the stack with no layer, for an unknown cause. So the zero of these shifts is unsure by about that much, and those from the blank were mostly more negative than the measured ones.", "threshold_shift_of_all_cells_V": {"mean": -0.3, "standard_error": 0.068, "cells": 128, "mean_from_the_stack_with_no_layer": -0.035}, "r2SCAN": {"vacuum_step_hafnia_less_silica_eV": -0.436, "slab_gap_eV": 4.425, "highest_filled_state_shares": {"Si": 0.0, "O": 0.95, "Hf": 0.05, "Y": 0.0, "Mg": 0.0}, "lowest_empty_state_shares": {"Si": 0.04, "O": 0.56, "Hf": 0.32, "Y": 0.01, "Mg": 0.06}, "threshold_shift_V": -1.103, "largest_force_left_eV_per_angstrom": 0.114, "dopants": {"Mg": {"effective_coordination_number": 4.14, "oxygen_bond_angstrom": 2.033, "share_of_its_oxygens_on_Si": 0.57, "share_of_its_oxygens_on_Hf": 0.57}, "Y": {"effective_coordination_number": 4.95, "oxygen_bond_angstrom": 2.265, "share_of_its_oxygens_on_Si": 0.36, "share_of_its_oxygens_on_Hf": 0.55}}, "Si_O_Si_bridges": 41, "oxygens_on_one_Si": 14, "O_O_bonds": 0}, "structure_from_the_learned_potentials": {"cell_angstrom": [10.5, 10.5, 29.0], "elements": "Si O Si O O O O Si Si Si O Si Si O O O O O Si O O O Si Si O O Si O O Si Si O Si O O O O O Si O O Si O O O O O Si Si O O O O Si Si O O O O O O Si Si O O O O Si O Si O O O Hf Hf O Hf Hf O Hf Hf O O O O O O O O O Hf Hf Hf O O O O O O O Hf Hf Hf Hf O O O O Hf O O O Hf O O Hf O O O O O Hf O O O O O Hf O O O O Hf O Hf Hf Hf Hf O O O O O Hf O O Y Mg Mg O Mg O Mg O O Mg O Y O O Mg", "tags": "11111001000011011001110101010110000100111000010100101100000111001011101122211121121121111122211112121112121211111212221211212212111211111211122111111111111111111", "positions_angstrom": [[7.291, 5.77, 10.108], [9.991, 7.262, 13.486], [1.843, 4.355, 10.766], [3.481, 1.231, 12.644], [7.247, 0.311, 10.054], [4.228, 0.771, 6.236], [3.615, 0.023, 8.591], [10.27, 6.482, 10.363], [8.544, 1.323, 6.352], [1.654, 8.799, 6.856], [7.317, 7.693, 6.334], [6.32, 3.353, 6.388], [10.477, 8.512, 12.54], [7.228, 4.024, 10.205], [10.498, 6.438, 8.778], [6.339, 6.523, 11.101], [9.406, 9.79, 12.517], [3.289, 8.769, 6.687], [4.272, 9.977, 7.206], [5.24, 9.942, 11.505], [9.169, 2.093, 12.073], [0.675, 4.734, 13.738], [1.027, 1.058, 6.068], [5.945, 3.294, 9.372], [3.034, 5.487, 8.253], [5.44, 2.105, 10.368], [7.544, 6.204, 6.976], [0.067, 7.942, 11.023], [8.376, 9.32, 8.216], [2.194, 8.521, 14.513], [7.196, 4.52, 14.516], [3.107, 3.1, 7.362], [0.102, 6.146, 7.198], [7.594, 2.522, 5.804], [7.888, 10.376, 5.936], [0.766, 1.01, 12.445], [9.104, 5.886, 6.669], [1.35, 9.315, 8.398], [2.186, 1.461, 11.76], [9.814, 0.294, 10.134], [8.789, 5.998, 10.657], [2.081, 4.222, 7.898], [1.308, 1.248, 7.673], [0.946, 4.78, 6.89], [2.177, 1.953, 5.289], [1.934, 3.115, 11.834], [8.712, 1.345, 7.997], [6.093, 0.754, 11.124], [7.343, 9.203, 6.936], [6.665, 4.953, 6.396], [7.257, 1.202, 16.77], [1.139, 9.95, 5.809], [3.719, 8.967, 14.576], [3.972, 5.787, 9.525], [8.544, 0.18, 9.12], [5.803, 9.532, 7.328], [6.145, 2.661, 7.867], [0.892, 7.412, 6.548], [7.179, 6.339, 8.555], [7.138, 3.613, 15.922], [3.254, 5.115, 10.866], [9.828, 0.669, 11.71], [2.012, 0.276, 8.784], [4.918, 3.121, 5.551], [0.698, 5.408, 11.138], [10.025, 1.533, 5.707], [2.009, 0.88, 10.276], [0.56, 6.208, 14.278], [5.105, 4.64, 9.224], [3.613, 2.255, 6.062], [4.2, 7.329, 9.631], [1.401, 9.014, 13.13], [1.913, 9.599, 21.862], [8.919, 7.928, 22.992], [0.18, 5.491, 21.384], [1.952, 6.041, 17.644], [9.0, 2.573, 20.753], [9.038, 2.543, 17.009], [8.928, 4.501, 21.889], [10.414, 2.9, 13.673], [5.366, 7.816, 19.176], [7.17, 6.682, 23.12], [5.524, 4.247, 17.796], [7.091, 1.005, 20.585], [5.417, 1.535, 22.566], [0.442, 3.646, 16.935], [7.066, 8.832, 19.694], [5.24, 1.698, 14.818], [9.061, 9.35, 15.449], [5.399, 1.678, 18.706], [3.66, 0.2, 22.399], [7.161, 0.199, 22.41], [5.416, 7.936, 22.985], [5.455, 9.667, 17.928], [3.679, 3.59, 20.337], [3.618, 0.994, 16.76], [3.398, 8.858, 19.115], [3.672, 9.122, 23.702], [8.704, 6.995, 17.439], [8.92, 1.531, 22.582], [10.376, 9.675, 16.884], [1.947, 2.241, 16.659], [3.757, 0.37, 18.65], [3.68, 5.494, 21.382], [3.795, 6.241, 19.433], [1.919, 1.535, 22.564], [7.096, 6.27, 19.361], [1.908, 7.029, 21.185], [7.004, 5.501, 17.383], [3.737, 1.006, 20.583], [8.667, 1.85, 18.82], [5.457, 7.029, 17.288], [1.858, 2.548, 20.709], [5.43, 4.508, 21.879], [8.709, 4.41, 17.798], [0.159, 0.197, 22.409], [5.41, 7.028, 21.18], [3.669, 6.68, 23.123], [9.301, 2.015, 14.995], [0.165, 9.117, 23.71], [1.678, 2.376, 14.626], [7.173, 0.252, 18.689], [7.159, 9.12, 23.711], [2.03, 6.879, 14.366], [1.929, 4.505, 21.881], [0.17, 6.677, 23.129], [7.179, 3.573, 20.405], [7.185, 5.492, 21.382], [0.19, 3.67, 20.235], [0.212, 1.095, 16.957], [1.481, 3.704, 9.326], [5.418, 9.6, 21.85], [5.416, 2.432, 16.725], [8.793, 9.683, 18.212], [10.453, 5.498, 17.527], [8.83, 7.875, 19.234], [5.43, 2.639, 20.801], [1.916, 7.931, 22.991], [0.44, 8.556, 18.546], [0.035, 6.259, 19.449], [0.182, 1.188, 20.66], [8.922, 7.024, 21.184], [8.913, 9.595, 21.865], [1.966, 7.4, 19.154], [2.233, 1.875, 18.72], [3.597, 3.579, 16.216], [3.877, 3.087, 13.954], [3.771, 5.149, 17.696], [5.346, 8.122, 10.865], [10.284, 6.27, 15.684], [7.41, 3.201, 12.185], [6.258, 9.408, 14.634], [8.629, 7.446, 15.336], [8.488, 4.139, 13.599], [5.918, 4.166, 13.568], [5.17, 8.703, 16.049], [1.444, 9.002, 15.848], [7.619, 0.426, 14.626], [6.702, 1.32, 12.511], [7.278, 5.992, 15.261], [4.768, 10.38, 13.598]]}, "structure_after_r2SCAN": {"cell_angstrom": [10.5, 10.5, 29.0], "elements": "Si O Si O O O O Si Si Si O Si Si O O O O O Si O O O Si Si O O Si O O Si Si O Si O O O O O Si O O Si O O O O O Si Si O O O O Si Si O O O O O O Si Si O O O O Si O Si O O O Hf Hf O Hf Hf O Hf Hf O O O O O O O O O Hf Hf Hf O O O O O O O Hf Hf Hf Hf O O O O Hf O O O Hf O O Hf O O O O O Hf O O O O O Hf O O O O Hf O Hf Hf Hf Hf O O O O O Hf O O Y Mg Mg O Mg O Mg O O Mg O Y O O Mg", "tags": "11111001000011011001110101010110000100111000010100101100000111001011101122211121121121111122211112121112121211111212221211212212111211111211122111111111111111111", "positions_angstrom": [[7.299, 5.746, 10.102], [9.702, 7.231, 13.369], [1.831, 4.366, 10.763], [3.284, 1.152, 12.644], [7.243, 0.299, 10.068], [4.228, 0.771, 6.236], [3.615, 0.023, 8.591], [10.257, 6.491, 10.357], [8.544, 1.323, 6.352], [1.654, 8.799, 6.856], [7.317, 7.693, 6.334], [6.32, 3.353, 6.388], [10.237, 8.515, 12.512], [7.208, 4.009, 10.18], [10.498, 6.438, 8.778], [6.374, 6.513, 11.112], [9.181, 9.803, 12.453], [3.289, 8.769, 6.687], [4.272, 9.977, 7.206], [5.156, 9.914, 11.463], [8.993, 2.103, 11.986], [0.371, 4.693, 13.641], [1.027, 1.058, 6.068], [5.932, 3.282, 9.366], [3.034, 5.487, 8.253], [5.44, 2.097, 10.375], [7.544, 6.204, 6.976], [-0.064, 7.98, 10.99], [8.376, 9.32, 8.216], [1.884, 8.466, 14.549], [6.853, 4.454, 14.458], [3.107, 3.1, 7.362], [0.102, 6.146, 7.198], [7.594, 2.522, 5.804], [7.888, 10.376, 5.936], [0.592, 1.023, 12.396], [9.104, 5.886, 6.669], [1.35, 9.315, 8.398], [2.025, 1.452, 11.745], [9.808, 0.284, 10.114], [8.808, 5.907, 10.632], [2.081, 4.222, 7.898], [1.308, 1.248, 7.673], [0.946, 4.78, 6.89], [2.177, 1.953, 5.289], [1.888, 3.114, 11.819], [8.712, 1.345, 7.997], [6.043, 0.704, 11.116], [7.343, 9.203, 6.936], [6.665, 4.953, 6.396], [6.895, 1.103, 16.696], [1.139, 9.95, 5.809], [3.416, 8.884, 14.558], [3.97, 5.768, 9.528], [8.544, 0.18, 9.12], [5.803, 9.532, 7.328], [6.145, 2.661, 7.867], [0.892, 7.412, 6.548], [7.179, 6.339, 8.555], [6.76, 3.539, 15.846], [3.265, 5.076, 10.86], [9.666, 0.675, 11.675], [2.012, 0.276, 8.784], [4.918, 3.121, 5.551], [0.755, 5.488, 11.132], [10.025, 1.533, 5.707], [1.946, 0.882, 10.258], [0.216, 6.163, 14.196], [5.092, 4.622, 9.21], [3.613, 2.255, 6.062], [4.21, 7.306, 9.635], [1.11, 9.025, 13.189], [1.5, 9.432, 21.767], [8.506, 7.761, 22.897], [-0.233, 5.324, 21.289], [1.56, 5.962, 17.522], [8.586, 2.416, 20.68], [8.685, 2.434, 16.959], [8.516, 4.335, 21.794], [10.109, 2.859, 13.668], [4.962, 7.674, 19.103], [6.757, 6.516, 23.025], [5.152, 4.118, 17.736], [6.697, 0.851, 20.499], [5.005, 1.369, 22.471], [0.078, 3.562, 16.828], [6.667, 8.692, 19.606], [4.927, 1.615, 14.755], [8.784, 9.256, 15.374], [5.015, 1.534, 18.636], [3.248, 0.033, 22.304], [6.749, 0.033, 22.316], [5.004, 7.769, 22.891], [5.069, 9.534, 17.835], [3.267, 3.423, 20.262], [3.272, 0.933, 16.677], [3.008, 8.717, 19.029], [3.259, 8.955, 23.607], [8.309, 6.889, 17.356], [8.507, 1.365, 22.487], [10.028, 9.584, 16.86], [1.595, 2.166, 16.592], [3.368, 0.236, 18.55], [3.267, 5.328, 21.287], [3.387, 6.092, 19.339], [1.506, 1.369, 22.469], [6.688, 6.128, 19.27], [1.496, 6.862, 21.09], [6.63, 5.368, 17.31], [3.333, 0.832, 20.487], [8.278, 1.713, 18.743], [5.034, 6.873, 17.206], [1.446, 2.384, 20.625], [5.017, 4.342, 21.784], [8.345, 4.298, 17.716], [-0.254, 0.031, 22.314], [4.997, 6.861, 21.085], [3.257, 6.514, 23.028], [8.955, 1.941, 14.929], [-0.248, 8.951, 23.616], [1.353, 2.309, 14.575], [6.785, 0.115, 18.605], [6.746, 8.954, 23.616], [1.681, 6.836, 14.359], [1.516, 4.339, 21.786], [-0.243, 6.51, 23.034], [6.767, 3.42, 20.314], [6.772, 5.325, 21.287], [-0.222, 3.503, 20.146], [-0.148, 1.004, 16.889], [1.464, 3.717, 9.321], [5.006, 9.434, 21.755], [5.056, 2.316, 16.676], [8.398, 9.554, 18.116], [10.072, 5.405, 17.415], [8.441, 7.75, 19.158], [5.019, 2.478, 20.718], [1.503, 7.764, 22.896], [0.034, 8.44, 18.526], [-0.352, 6.105, 19.351], [-0.231, 1.012, 20.567], [8.51, 6.858, 21.089], [8.5, 9.428, 21.77], [1.574, 7.267, 19.076], [1.84, 1.727, 18.638], [3.248, 3.514, 16.136], [3.596, 3.043, 13.91], [3.429, 5.113, 17.533], [5.31, 8.074, 10.919], [9.88, 6.185, 15.569], [7.186, 3.157, 12.157], [5.972, 9.285, 14.581], [8.238, 7.378, 15.28], [8.188, 4.103, 13.595], [5.618, 4.088, 13.465], [4.847, 8.562, 15.978], [1.171, 8.931, 15.911], [7.333, 0.327, 14.583], [6.605, 1.254, 12.522], [6.886, 5.926, 15.195], [4.48, 10.311, 13.602]]}, "run_times": ["melt and quench of 2 cells with the learned potential PET-MAD, 64 runs (161 atoms): 2,203 to 5,291 s each on 4 vCPUs (AMD EPYC, Intel Xeon).", "r²SCAN relaxation, 128 runs (161 atoms): 107 to 1,640 s each on 16 vCPUs (AMD EPYC, Intel Xeon).", "HSE06 single point, 4 runs (161 atoms): 355 to 599 s each on 16 vCPUs (AMD EPYC)."]}